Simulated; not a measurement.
{"formula": "KVO2(SeO4)·3H2O", "space_group": "P2_1", "property": "Seebeck coefficient against doping and temperature", "of": {"carriers": "electrons"}, "method": {"name": "Boltzmann equation at a constant relaxation time, on r²SCAN's bands with spin–orbit coupling", "program": "The DFT code and BoltzTraP2 26.3.1", "known_error": "In our only tests with gaps over 1 eV in r²SCAN, on three oxides and TiCoSb, whose gaps reach 2.2 eV, it fell short of all 14 measured coefficients, typically by a third. Our checks add no k-points between the lines that a note describes, so a value can occasionally be off by several times what they show, above all where many bands cross near an edge, as in a supercell."}, "notes": ["Each mass is that of one parabolic band with as many electrons and the same conductivity or Seebeck coefficient.", "While one sign of carrier conducts, the coefficient depends on how the relaxation time changes with energy, and not on its length. The second set of values has scattering in proportion to the density of states, which in doped crystals missed measurements by more, nearly always falling short, and sometimes had the wrong sign.", "Doping only moves the Fermi level in the static crystal's bands, which is crude at 10²¹ per cm³. Phonon drag and polarons are left out, and whether the crystal can be so doped or so heated isn't calculated.", "The remaining notes are on the crystal's structure and ground state.", "In a chromate or an alkali metal's vanadate, the gap in r²SCAN can be too wide, as four were by 15 to 23% in our tests."], "caution": "Some of these results are doubtful; see the notes after them.", "structure": {"cell": {"a": 6.36, "b": 9.784, "c": 6.654, "beta": 107.19}, "sites": [["K", "2a", 0.185, 0.0035, 0.1781], ["V", "2a", 0.1196, 0.3487, 0.3868], ["H", "2a", 0.0355, 0.1164, 0.6537], ["H", "2a", 0.1809, 0.6194, 0.2698], ["H", "2a", 0.2673, 0.5573, 0.6938], ["H", "2a", 0.3098, 0.4246, 0.8178], ["H", "2a", 0.3914, 0.6843, 0.0844], ["H", "2a", 0.4785, 0.206, 0.6853], ["Se", "2a", 0.42, 0.8535, 0.7329], ["O", "2a", 0.0451, 0.2967, 0.1462], ["O", "2a", 0.0574, 0.5613, 0.2831], ["O", "2a", 0.1687, 0.8765, 0.5642], ["O", "2a", 0.1893, 0.208, 0.5261], ["O", "2a", 0.2038, 0.4664, 0.6964], ["O", "2a", 0.374, 0.7159, 0.2167], ["O", "2a", 0.4255, 0.4084, 0.415], ["O", "2a", 0.4595, 0.692, 0.7906], ["O", "2a", 0.4589, 0.9501, 0.938]], "relaxed_in": "r²SCAN", "starting_structure": "a calculated one from the Materials Project"}, "values": {"net_doping_per_cm3": [1e+18, 1e+19, 1e+20, 1e+21], "seebeck_coefficient_microvolt_per_K": {"300 K": [-733, -535, -338, -148], "600 K": [-783, -585, -386, -184], "900 K": [-798, -600, -400, -197]}, "seebeck_coefficient_with_scattering_by_density_of_states_microvolt_per_K": {"300 K": [-707, -509, -316, -158], "600 K": [-797, -598, -401, -206], "900 K": [-814, -615, -416, -214]}, "seebeck_coefficient_by_axis_microvolt_per_K": {"best conducting": {"300 K": [-741, -543, -346, -154], "600 K": [-788, -589, -390, -188], "900 K": [-801, -602, -403, -199]}, "second": {"300 K": [-676, -477, -279, null], "600 K": [null, null, null, null], "900 K": [-746, -548, -349, -146]}, "third": {"300 K": [-650, -452, -252, -45], "600 K": [-693, -494, -295, -86], "900 K": [-717, -518, -319, -112]}}, "conductivity_over_relaxation_time_1e18_per_ohm_m_s": {"300 K": [0.0075, 0.075, 0.74, 7.2], "600 K": [0.0069, 0.069, 0.69, 6.7], "900 K": [0.0064, 0.064, 0.63, 6.1]}, "conductivity_over_relaxation_time_by_axis_1e18_per_ohm_m_s": {"best conducting": {"300 K": [0.02, 0.2, 2.0, 20], "600 K": [0.02, 0.2, 2.0, 19], "900 K": [0.018, 0.18, 1.8, 18]}, "second": {"300 K": [0.0014, 0.014, 0.14, null], "600 K": [null, null, null, null], "900 K": [0.00056, 0.0056, 0.055, 0.46]}, "third": {"300 K": [0.0009, 0.0089, 0.084, 0.47], "600 K": [0.00041, 0.004, 0.039, 0.26], "900 K": [0.00025, 0.0025, 0.024, 0.18]}}, "fermi_level_above_the_conduction_band_bottom_eV": {"300 K": [-0.16, -0.1, -0.04, 0.04], "600 K": [-0.36, -0.24, -0.12, 0.01], "900 K": [-0.58, -0.4, -0.22, -0.02]}, "conductivity_mass_in_electron_masses": {"300 K": [3.8, 3.8, 3.8, 3.9], "600 K": [4.1, 4.1, 4.1, 4.2], "900 K": [4.4, 4.4, 4.4, 4.6]}, "seebeck_mass_in_electron_masses": {"300 K": [6.4, 6.4, 6.4, 6.0], "600 K": [4.7, 4.7, 4.7, 4.2], "900 K": [3.5, 3.5, 3.5, 3.1]}, "highest_power_factor_over_relaxation_time_1e10_W_per_m_K2_s": {"300 K": 16, "600 K": 23, "900 K": 24}, "doping_at_that_power_factor_per_cm3": {"300 K": 8e+20, "600 K": 1e+21, "900 K": 1e+21}, "seebeck_coefficient_at_that_power_factor_microvolt_per_K": {"300 K": -167, "600 K": -184, "900 K": -197}, "gap_of_these_bands_eV": 3.24}, "ground_state": {"method": "r²SCAN", "program": "dft", "energy_above_hull_meV_per_atom": 3, "magnetic_order": "none"}, "notes_on_the_results": {"notes": ["The bands have a gap of 3.24 eV, against a gap of 3.25 eV without spin–orbit coupling.", "Within 0.3 eV of their bottom, the conduction bands have minima at the zone-boundary point k = (0.5, 0, 0) (one valley) and at the zone-boundary point k = (0.5, 0.5, 0) (one valley, 0.04 eV higher). Here k is in the reciprocal axes of the conventional cell. Valleys with a barrier of under 15 meV between them count as one. Where two bands cross, the interpolation can make the crossing look like a valley.", "The sums count the calculated bands' states within 1.2 eV of the band edges, with BoltzTraP2's limit on the Fermi function's argument (fd._FD_XMAX) set to 60. For the second set, our script finds the mean squared velocity at each energy in bins of 0.005 meV, on up to eight randomly shifted k-meshes.", "BoltzTraP2 interpolated the bands from 273 k-points that symmetry leaves distinct, and misses further points near the edges by about 1 meV. The crystal's lattice planes lie up to 9.8 Å apart, so each k-point near a band edge was put on a line of 12 across the zone, at right angles to those planes. As a check, the sums were repeated with lines of half as many, and with a Fourier series that is smoother from one line to the next, each time with other random shifts. That changes the given tables of Seebeck coefficients and conductivities by 5% or less, with a coefficient's size taken as at least 86 μV/K and at most 500. Any that it changes by over 5%, or doesn't give, is null, as is an axis's coefficient wherever its conductivity is. So is any mass or power factor that rests on one, or itself changes by over 10%, or whose best doping isn't settled.", "The values without an axis are for grains of all orientations side by side. In so low a symmetry the axes are the conductivity's principal ones, which are found anew at each doping and temperature. It can conduct under 5% as well along the second and along the third as it does at best, so the coefficient there is of little use.", "The highest power factor is sought among the dopings of 10¹⁷ to 10²¹ per cm³ that give the coefficient the carriers' own sign, and leave the Fermi level within 0.5 eV of the gap. At 600 and 900 K it is still rising at one of those limits."]}, "run_times": {"this_property": ["r²SCAN+SOC single point with band energies, 2 runs (36 atoms, 24 k-points): 1.7 min (bands at 36 k-points) and 2.6 min (bands at 118 k-points) on 16 vCPUs (Intel Xeon).", "r²SCAN+SOC single point with band energies (36 atoms, 24 k-points, bands at 161 k-points): 5.3 min on 16 vCPUs (Intel Xeon).", "BoltzTraP2, band interpolation and Boltzmann transport, 3 runs (36 atoms, 44 bands): from 21 s (142 irreducible k-points) to 29 s (273 irreducible k-points) on 4 vCPUs (AMD EPYC), summing to 74 s.", "BoltzTraP2, band interpolation and search for valleys (36 atoms, 44 bands, 118 irreducible k-points): 2 s on 4 vCPUs (AMD EPYC).", "Together these used 2.6 vCPU-hours."]}}